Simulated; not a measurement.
{"formula": "YBi2TaO7", "space_group": "Imma", "property": "band gap under pressure", "method": {"name": "r²SCAN, from cells of slightly less and more volume with the shape and atoms relaxed, at 0 K", "program": "dft", "known_error": "In our tests of r²SCAN on nine mostly stiff crystals without moments, the gap's dE/d ln V was on average 1.0 eV from the measured one and its dE/dP 7 meV per GPa, though a soft crystal's error per GPa can be many times that."}, "notes": ["The slopes leave out spin–orbit coupling, which can change them.", "The remaining notes are on the crystal's structure and ground state.", "With spin–orbit coupling a gap in r²SCAN is usually too narrow, so it needn't be nearer the real one than the gap without."], "caution": "Some of these results are doubtful; see the notes after them.", "structure": {"cell": {"a": 7.599, "b": 7.675, "c": 10.812}, "sites": [["Y", "4c", 0.25, 0.25, 0.25], ["Bi", "4a", 0, 0, 0], ["Bi", "4d", 0.25, 0.25, 0.75], ["Ta", "4b", 0, 0, 0.5], ["O", "4e", 0, 0.25, 0.1406], ["O", "4e", 0, 0.25, 0.5191], ["O", "4e", 0, 0.25, 0.8691], ["O", "16j", 0.1918, 0.0119, 0.3734]], "relaxed_in": "r²SCAN", "starting_structure": "a calculated one from the Materials Project"}, "values": {"gap_slope_with_pressure_meV_per_GPa": null, "gap_slope_with_log_volume_eV": null, "least_direct_gap_slope_with_log_volume_eV": -1.18, "hydrostatic_bulk_modulus_GPa": 149}, "ground_state": {"method": "r²SCAN", "program": "dft", "energy_above_hull_meV_per_atom": 76, "band_gap_eV": 2.68, "band_gap_with_spin_orbit_eV": 2.09, "magnetic_order": "none"}, "notes_on_the_results": {"notes": ["With 2% less and more volume (steps of 0.02 in ln V), and the shape and atoms relaxed, the pressure changes by +3.11 and −2.85 GPa, which is a bulk modulus of 149 GPa. Each 1% of volume changes a by 0.50%, b by 0.13% and c by 0.37%.", "The r²SCAN gap changes by +30 meV when squeezed and by −47 meV when stretched. Those make no single slope, as the top of the valence bands moves to another k-point when squeezed. The squeezed side alone gives a dE/d ln V of −1.50 eV and the stretched side −2.35, and neither counts as a result.", "The least direct gap changes by +20 meV when squeezed and by −27 meV when stretched, so its dE/d ln V is −1.18 eV and its dE/dP is 7.9 meV per GPa.", "The remaining notes are on the crystal's structure and ground state.", "Without spin–orbit coupling, a wide gap in r²SCAN of an oxide of Bi is typically within about 10% of the measured edge of absorption."]}, "run_times": {"this_property": ["r²SCAN relaxation in a fixed cell, 6 runs (22 atoms, 5×5×5 k-mesh): from 12 s to 44 s (both of those: 4 steps) on 16 vCPUs, summing to 2.2 min.", "r²SCAN single point with band energies, 3 runs (22 atoms, 3×3×3 k-mesh, bands at 40 k-points): 6 to 25 s each on 16 vCPUs, summing to 38 s.", "Together these used 46 vCPU-minutes."]}}